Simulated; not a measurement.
{"formula": "MgHgTe2", "space_group": "I-42d", "property": "point defect", "of": {"defect": "Mg on Hg's site"}, "method": {"name": "HSE06 supercell at one k-point, with the atoms held where r²SCAN+rVV10 left them after a search in PBEsol, and corrected for its size", "program": "VASP 6.6.1, with our DFT code for the band gap and the permittivities, and pydefect 0.10.1 for the correction"}, "notes": ["Charges from +2 to −2 were calculated, in a supercell of 48 atoms whose images lie 12.1 Å apart. There, at one mean-value k-point, away from Γ, VASP relaxed 17 defect structures with PBEsol, and then, with r²SCAN+rVV10, the best at each charge that the defect held. A relaxation stops, often at its first step in the second functional, once it is predicted to gain under 4 meV more in the first or 8 meV in the second, and that gain is counted. One that runs out of steps may have up to 50 meV left. The size correction (after Kumagai and Oba) uses a static permittivity of 12.3 to 13.8 by axis.", "An electron that might trap itself beside it wasn't sought. Only the nearest neighbours are listed, so longer bonds may be left out.", "The remaining notes are on the crystal's structure and ground state.", "The gap in r²SCAN+rVV10 is typically 20 to 30% too narrow, by our tests.", "With spin–orbit coupling a gap in r²SCAN+rVV10 is usually too narrow, so it needn't be nearer the real one than the gap without."], "caution": "Some of these results are doubtful; see the notes after them.", "structure": {"cell": {"a": 6.464, "c": 13.029}, "sites": [["Mg", "4a", 0, 0, 0], ["Hg", "4b", 0, 0, 0.5], ["Te", "8d", 0.2431, 0.25, 0.125]], "relaxed_in": "r²SCAN+rVV10", "starting_structure": "a calculated one from the Alexandria database"}, "values": {"host_band_gap_eV": 1.63, "stable_charges": [0], "transition_levels": []}, "ground_state": {"method": "r²SCAN+rVV10", "program": "our DFT code", "energy_above_hull_meV_per_atom": 15, "magnetic_order": "none"}, "notes_on_the_results": {"notes": ["VASP then ran HSE06 on one of the defect's structures and on the perfect cell, with the atoms held. Those are the states that were stable in r²SCAN or might become so, and the hybrid hasn't tested any other charge. The valence-band top is the perfect cell's highest level, moved by r²SCAN's step from its k-point to the true top, and the gap of 1.6 eV is HSE06's by our DFT code. These values leave out spin–orbit coupling, which narrows the ground state's gap by 0.24 eV.", "The defect is neutral at every Fermi level, with no level found in the gap. No positive state was found to be stable in the gap. No negative state was found to be stable in the gap.", "Counting from the valence-band top, the study from r²SCAN+rVV10's energies, in the same gap, has no level in the gap.", "At a charge of 0, it has 4 Te at 2.81 Å, where Hg had 4 Te at 2.83 Å.", "Another form of this crystal is 3 meV per atom lower, so this one may be unstable to a distortion that this supercell can't hold."], "on_the_method": {"known_error": "This sort of defect wasn't checked systematically, but donors' levels deeper than 0.1 eV were 0.3 eV from measured ones on average, and anion vacancies' 0.5 eV."}}, "run_times": {"this_property": ["Our DFT code, r²SCAN single point, 2 runs (8 atoms): 9 s (32 k-points) and 13 s (147 k-points) on 4 vCPUs (AMD EPYC).", "Our DFT code, r²SCAN single point with band energies, 3 runs (8 atoms): from 9 s (32 k-points, bands at 3 k-points) to 14 s (75 k-points, bands at 4 k-points) on 4 vCPUs (AMD EPYC), summing to 36 s.", "Our DFT code, HSE06 single point (8 atoms, 75 k-points): 50 s on 16 vCPUs (AMD EPYC).", "Our DFT code, r²SCAN DFPT Γ-point phonons, permittivity and Born charges with their ground state (8 atoms, 75 k-points, further k-points of its own for the field's response): 32 s on 16 vCPUs (AMD EPYC).", "pydefect, finite-size charge corrections, 16 runs: 2 to 5 s each on 4 vCPUs (AMD EPYC), summing to 39 s.", "Its runs, timed or not, include those on the perfect crystal, and the semilocal search for the defect's structures."]}}